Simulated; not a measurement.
{"formula": "SrSc2S4", "space_group": "Pnma", "property": "surface energy and band edges", "of": {"face": "(1 0 0)", "termination": "Sr, with S at 0.42 Å beneath it as cut"}, "method": {"name": "r²SCAN on a slab, with HSE06 for the band edges that are marked so", "program": "dft", "known_error": "In our tests on ten faces, ionisation energies were on average 0.4 eV off in HSE06 and 0.8 in r²SCAN, and up to 1.1 and 1.7 too low (MgO), and seven faces' affinities 0.3 and 0.4 eV off on average, and up to 0.9 and 1.2; the surface energy is untested."}, "notes": ["The cut breaks 11.5 Sr–S (3.05 to 3.17 Å) and 3.8 Sc–S (2.65 Å) bonds per nm², for the two new faces together.", "The slab is bare and stoichiometric. A learned potential (PET-OMat) chose its cut and starting positions, from which r²SCAN relaxed it, with its middle held. A reconstruction may have been missed.", "The remaining notes are on the crystal's structure and ground state.", "The gap in r²SCAN is typically 20 to 30% too narrow, by our tests."], "values": {"surface_energy_J_per_m2": 0.7, "ionisation_energy_eV": 4.75, "electron_affinity_eV": 3.03, "ionisation_energy_hse06_eV": 5.09, "electron_affinity_hse06_eV": 2.76, "gap_at_face_eV": 1.72, "tensile_surface_stress_averaged_over_directions_N_per_m": -0.2, "outer_atoms_move_out_from_slab_middle_A": {"Sr": -0.4}}, "structure": {"cell": {"a": 11.692, "b": 3.793, "c": 13.707}, "sites": [["Sr", "4c", 0.2392, 0.25, 0.1661], ["Sc", "4c", 0.0598, 0.25, 0.3903], ["Sc", "4c", 0.0811, 0.25, 0.9014], ["S", "4c", 0.0863, 0.25, 0.5747], ["S", "4c", 0.2964, 0.25, 0.8398], ["S", "4c", 0.3777, 0.25, 0.5269], ["S", "4c", 0.4721, 0.25, 0.2844]], "relaxed_in": "r²SCAN", "starting_structure": "a measured one from the Crystallography Open Database", "slab": {"atoms": 56, "thickness_A": 23.4, "surface_cell": {"a": 3.79, "b": 13.71, "gamma": 90.0}}}, "ground_state": {"method": "r²SCAN", "program": "dft", "energy_above_hull_meV_per_atom": 0, "magnetic_order": "none"}, "run_times": {"this_property": ["The learned potential PET-OMat, first guess at the structure, which DFT may not use (28 atoms): 8 s on 4 vCPUs (Intel Xeon).", "The learned potential PET-OMat, screening and relaxations of candidate slabs, 3 runs (at most 128 atoms): from 45 s (1 face) to 9.6 min (13 faces) on 16 vCPUs, summing to 13 min.", "r²SCAN relaxation in a fixed cell (28 atoms, 10 k-points, cell with vacuum, 5 steps): 2.5 min on 4 vCPUs (Intel Xeon Platinum 8259CL).", "r²SCAN relaxation in a fixed cell, 5 runs (cell with vacuum): from 28 s (28 atoms, 10 k-points, 5 steps) to 1.8 min (84 atoms, 5 k-points, 6 steps) on 16 vCPUs (AMD EPYC), summing to 5.2 min.", "r²SCAN single point, 7 runs (28 atoms): from 18 s (36 k-points) to 64 s (12 k-points, cell with vacuum) on 4 vCPUs, summing to 4.3 min.", "r²SCAN single point, 6 runs (cell with vacuum): from 22 s (56 atoms, 4 k-points) to 1.8 min (84 atoms, 12 k-points) on 16 vCPUs (AMD EPYC), summing to 6.2 min.", "r²SCAN single point with band energies, 3 runs (12 k-points, cell with vacuum): from 81 s (56 atoms, bands at 21 k-points) to 2.5 min (84 atoms, bands at 15 k-points) on 16 vCPUs (AMD EPYC), summing to 5.2 min.", "r²SCAN single point with band energies, 2 runs (28 atoms, bands at 1 k-point): 26 s (12 k-points) and 32 s (24 k-points) on 4 vCPUs (AMD EPYC).", "HSE06 single point with band energies (28 atoms, 24 k-points, bands at 2 k-points): 33 s on 32 vCPUs (AMD EPYC).", "HSE06 single point, 3 runs (cell with vacuum): from 3.7 min (28 atoms, 4 k-points) to 22 min (56 atoms, 4 k-points) on 16 vCPUs (AMD EPYC), summing to 33 min.", "Together these used 18 vCPU-hours.", "These runs were for 3 cuts of its faces together."]}}